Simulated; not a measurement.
{"formula": "HgAs2O6", "space_group": "P-31m", "property": "band gap under pressure", "method": {"name": "r²SCAN, from cells of slightly less and more volume with the shape and atoms relaxed, at 0 K", "program": "dft", "known_error": "In our tests of r²SCAN on nine mostly stiff crystals without moments, the gap's dE/d ln V was on average 1.0 eV from the measured one and its dE/dP 7 meV per GPa, though a soft crystal's error per GPa can be many times that."}, "notes": ["The slopes leave out spin–orbit coupling, which can change them.", "The remaining notes are on the crystal's structure and ground state.", "The gap in r²SCAN is typically 20 to 30% too narrow, by our tests."], "values": {"gap_slope_with_pressure_meV_per_GPa": 30.2, "gap_slope_with_log_volume_eV": -4.07, "least_direct_gap_slope_with_log_volume_eV": -7.84, "hydrostatic_bulk_modulus_GPa": 135}, "structure": {"cell": {"a": 4.87, "c": 5.039}, "sites": [["Hg", "1a", 0, 0, 0], ["As", "2d", "1/3", "2/3", 0.5], ["O", "6k", 0.379, 0, 0.2968]], "relaxed_in": "r²SCAN", "starting_structure": "a measured one from the Crystallography Open Database"}, "ground_state": {"method": "r²SCAN", "program": "dft", "energy_above_hull_meV_per_atom": 0, "band_gap_eV": 1.5, "band_gap_with_spin_orbit_eV": 1.44, "magnetic_order": "none"}, "notes_on_the_results": {"notes": ["With 2% less and more volume (steps of 0.02 in ln V), and the shape and atoms relaxed, the pressure changes by +2.83 and −2.55 GPa, which is a bulk modulus of 135 GPa. Each 1% of volume changes a by 0.18% and c by 0.64%.", "The r²SCAN gap changes by +80 meV when squeezed and by −83 meV when stretched, so dE/d ln V is −4.07 eV and dE/dP is 30.2 meV per GPa.", "The least direct gap changes by +154 meV when squeezed and by −160 meV when stretched, so its dE/d ln V is −7.84 eV and its dE/dP is 58.3 meV per GPa."]}, "run_times": {"this_property": ["r²SCAN relaxation in a fixed cell, 5 runs (9 atoms, 8×8×8 k-mesh): from 6 s (1 step) to 11 s (4 steps) on 16 vCPUs (AMD EPYC), summing to 43 s.", "r²SCAN single point with band energies, 3 runs (9 atoms, bands at 36 k-points): from 7 s (5×5×5 k-mesh) to 8 s (96 k-points) on 4 vCPUs (AMD EPYC), summing to 22 s.", "Together these used 13 vCPU-minutes."]}}